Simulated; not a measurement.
{"series": "Ions by the loss of OH2 from AlMeₙ(OH2), in the gas", "what_changes": "the number of Me ligands, n", "about": "These values are gathered from the members' own records, and the series may have further members that aren't given here. A pair of members is compared in the methods that have both. The methods disagree on it if two put it in opposite orders, each by more than any stated margin, and it's otherwise too close to tell if one is within that margin. Signs are counted likewise. A percentage is null where the mean size is within the margin. Agreement between methods doesn't show that they're right.", "quantities": [{"quantity": "the threshold at 0 K of dissociative ionisation, in eV", "methods_and_checks": ["A threshold is the least energy that an electron has to bring for the parts at rest, with no barrier or resonance calculated, and a negative one means that the step gives out energy. Single points in PySCF, in a triple-zeta basis with diffuse functions (quadruple zeta for CCSD(T)), on ωB97X-D3(BJ) structures, with a shared spin–orbit shift and, unless the value is vertical, zero-point energy. A member may never have been made. Each ion has the lowest form that any start reached. Other isomers weren't searched for, and may lie lower. The check that follows covers only the members that are marked as within it. On 16 measured thresholds of dissociative ionisation (of halomethanes, three hydrides and three carbonyls), ωB97M-V is off by a mean of 0.25 eV (2.1%), which passes the limit of 3% that was set beforehand, as do its trends."], "members": [{"member": "e⁻ + Al(OH2) → Al⁺ + H2O + 2 e⁻", "note": "Al(OH2) keeps 1 imaginary mode, of up to 121i cm⁻¹, which pushing the atoms that way didn't remove.", "ωB97M-V": 5.97, "PBE0-D3(BJ)": 6.46, "r²SCAN-D4": 6.52, "B2GP-PLYP-D3(BJ)": 6.18, "CCSD(T)": 6.28}, {"member": "e⁻ + AlMe(OH2) → AlMe⁺ + H2O + 2 e⁻", "ωB97M-V": 8.02, "PBE0-D3(BJ)": 7.95, "r²SCAN-D4": 7.9, "B2GP-PLYP-D3(BJ)": 7.94, "CCSD(T)": 8.12}, {"member": "e⁻ + AlMe2(OH2) → AlMe2⁺ + H2O + 2 e⁻", "ωB97M-V": 6.49, "PBE0-D3(BJ)": 6.71, "r²SCAN-D4": 6.82, "B2GP-PLYP-D3(BJ)": 6.59, "CCSD(T)": 6.7}, {"member": "e⁻ + AlMe3(OH2) → AlMe3⁺ + H2O + 2 e⁻", "ωB97M-V": 9.55, "PBE0-D3(BJ)": 9.39, "r²SCAN-D4": 9.35, "B2GP-PLYP-D3(BJ)": 9.48, "CCSD(T)": 9.64}], "agreement": {"margin": 0.05, "all methods": {"on_each_member's_sign": {"agree": 4, "disagree": 0}, "on_each_pair's_order": {"agree": 6, "disagree": 0}}, "PBE0-D3(BJ) against ωB97M-V": {"on_each_member's_sign": {"agree": 4, "disagree": 0}, "on_each_pair's_order": {"agree": 6, "disagree": 0}, "mean_difference": 0.12, "mean_absolute_difference_as_percent_of_the_mean_size": 3.1, "mean_absolute_difference_in_changes_between_members_as_percent_of_their_mean_size": 18.3}, "r²SCAN-D4 against ωB97M-V": {"on_each_member's_sign": {"agree": 4, "disagree": 0}, "on_each_pair's_order": {"agree": 6, "disagree": 0}, "mean_difference": 0.14, "mean_absolute_difference_as_percent_of_the_mean_size": 4.0, "mean_absolute_difference_in_changes_between_members_as_percent_of_their_mean_size": 22.0}, "B2GP-PLYP-D3(BJ) against ωB97M-V": {"on_each_member's_sign": {"agree": 4, "disagree": 0}, "on_each_pair's_order": {"agree": 6, "disagree": 0}, "mean_difference": 0.04, "mean_absolute_difference_as_percent_of_the_mean_size": 1.5, "mean_absolute_difference_in_changes_between_members_as_percent_of_their_mean_size": 8.5}, "CCSD(T) against ωB97M-V": {"on_each_member's_sign": {"agree": 4, "disagree": 0}, "on_each_pair's_order": {"agree": 6, "disagree": 0}, "mean_difference": 0.177, "mean_absolute_difference_as_percent_of_the_mean_size": 2.4, "mean_absolute_difference_in_changes_between_members_as_percent_of_their_mean_size": 6.3}}}, {"quantity": "the threshold at 0 K of dissociative attachment, with the electron on what remains, in eV", "methods_and_checks": ["A threshold is the least energy that an electron has to bring for the parts at rest, with no barrier or resonance calculated, and a negative one means that the step gives out energy. Single points in PySCF, in a triple-zeta basis with diffuse functions (quadruple zeta for CCSD(T)), on ωB97X-D3(BJ) structures, with a shared spin–orbit shift and, unless the value is vertical, zero-point energy. A member may never have been made. Each ion has the lowest form that any start reached. Other isomers weren't searched for, and may lie lower. Thresholds of attachment aren't checked against measurements."], "members": [{"member": "e⁻ + Al(OH2) → Al⁻ + H2O", "note": "Al(OH2) keeps 1 imaginary mode, of up to 121i cm⁻¹, which pushing the atoms that way didn't remove.", "ωB97M-V": -0.01, "PBE0-D3(BJ)": -0.13, "r²SCAN-D4": -0.22, "B2GP-PLYP-D3(BJ)": 0.0, "CCSD(T)": -0.12}, {"member": "e⁻ + AlMe2(OH2) → AlMe2⁻ + H2O", "ωB97M-V": -0.43, "PBE0-D3(BJ)": -0.26, "r²SCAN-D4": -0.16, "B2GP-PLYP-D3(BJ)": -0.32, "CCSD(T)": -0.46}, {"member": "e⁻ + AlMe3(OH2) → AlMe3⁻ + H2O", "ωB97M-V": 0.85, "PBE0-D3(BJ)": 0.64, "r²SCAN-D4": 0.63, "B2GP-PLYP-D3(BJ)": 0.76, "CCSD(T)": 0.69}], "agreement": {"margin": 0.05, "all methods": {"on_each_member's_sign": {"agree": 2, "disagree": 0, "too_close_to_tell": 1}, "on_each_pair's_order": {"agree": 2, "disagree": 1}}, "PBE0-D3(BJ) against ωB97M-V": {"on_each_member's_sign": {"agree": 2, "disagree": 0, "too_close_to_tell": 1}, "on_each_pair's_order": {"agree": 3, "disagree": 0}, "mean_difference": -0.0533, "mean_absolute_difference_as_percent_of_the_mean_size": 38.8, "mean_absolute_difference_in_changes_between_members_as_percent_of_their_mean_size": 29.7}, "r²SCAN-D4 against ωB97M-V": {"on_each_member's_sign": {"agree": 2, "disagree": 0, "too_close_to_tell": 1}, "on_each_pair's_order": {"agree": 2, "disagree": 1}, "mean_difference": -0.0533, "mean_absolute_difference_as_percent_of_the_mean_size": 54.3, "mean_absolute_difference_in_changes_between_members_as_percent_of_their_mean_size": 38.3}, "B2GP-PLYP-D3(BJ) against ωB97M-V": {"on_each_member's_sign": {"agree": 2, "disagree": 0, "too_close_to_tell": 1}, "on_each_pair's_order": {"agree": 3, "disagree": 0}, "mean_difference": 0.01, "mean_absolute_difference_as_percent_of_the_mean_size": 16.3, "mean_absolute_difference_in_changes_between_members_as_percent_of_their_mean_size": 15.6}, "CCSD(T) against ωB97M-V": {"on_each_member's_sign": {"agree": 2, "disagree": 0, "too_close_to_tell": 1}, "on_each_pair's_order": {"agree": 3, "disagree": 0}, "mean_difference": -0.1, "mean_absolute_difference_as_percent_of_the_mean_size": 23.3, "mean_absolute_difference_in_changes_between_members_as_percent_of_their_mean_size": 10.2}}}]}